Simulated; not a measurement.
{"material": "amorphous Sc₀.₆Ca₀.₄O₁.₃ on GaN", "family": "amorphous insulators on GaN and silicon carbide", "design": {"channel": "GaN", "host": "Sc", "guest": "Ca", "share": 0.4, "nitrogen": 0}, "what": "one cell of amorphous Sc₀.₆Ca₀.₄O₁.₃", "formula": "Ca19Sc28O61", "method": "Quenched from the melt with the learned potential PET-MAD, which also gave the vibrations, and relaxed with its cell in r²SCAN (our DFT code). The gap with vibrations is from one snapshot, so its difference from the gap at rest is noisy. A gap is at Γ. It passes over one filled level for every 20 anions, and up to as many empty ones that are spread over fewer than ten atoms. Our DFT code is version 0.2.0, and VASP is version 6.6.1, in our patched build r10. PET-MAD gives forces in two ways, as the gradient of its energy and by a quicker direct prediction, which needn't agree with it. This cell was quenched with the gradient, and the glasses in the method's own check against measurements with the direct forces. The optical permittivity is from r²SCAN in VASP.", "check_against_measurements": {"summary": "Barriers for holes were compared with 18 photoemission values from three groups, mostly of simple oxides on GaN. A change of insulator within one group's values was 0.63 eV off, against 1.03 eV for predicting no change, but among the metal oxides alone it was hardly better than predicting no change. Barriers for electrons failed the same check (1.6 eV off, no better than no change), and oxynitrides, the interface's own dipole and the other properties are unchecked.", "properties": {"barrier for holes": {"bar": "missed, with an error in a change of 0.63 eV, where 0.5 was allowed and predicting no change gives 1.03", "least_change_taken_as_resolved": "0.65 eV"}}, "failed": {"barrier for electrons": "an error in a change of 1.63 eV, against a bar of 0.50 and 1.60 for predicting no change"}}, "known_limit": "Against 12 measured cases on GaN and SiC, ten of this method's conduction edges were within about 0.8 eV, as often high as low. MgO's was about 3 eV too low, and that of an oxide of Al and Ti 1.5 eV too high. So a change in the barrier for electrons between insulators was no better than predicting none.", "caveats": ["By our own rule, a cell is partly crystallised if its cations' strongest Bragg peak is over half a perfect crystal's. Glassy ones have 0.15 to 0.4 of it, and some lie between.", "The hybrid's gaps of these glasses can miss those of real films by about 2 eV either way. Silica's is 9.9 eV against a measured 8.9 (Afanas'ev and Stesmans, 2000), and MgO's barriers on GaN are 2.3 eV for holes and 0.1 for electrons, against a measured 1.2 and 2.8 (Supardan and colleagues, 2019)."], "quench_ps": 13.8, "partly_crystallised": false, "density_g_cm3": 3.241, "optical_permittivity_zz": 3.65, "gap_ev": {"r2scan": 4.057, "hse06": 5.077, "dielectric_dependent_pbe0": 6.033, "dielectric_dependent_pbe0_with_vibrations": 5.768}, "cations": {"Ca": {"anions_around": 5.684, "median_bond_angstrom": 2.357}, "Sc": {"anions_around": 5.179, "median_bond_angstrom": 2.078}}, "largest_force_left_ev_angstrom": 0.032, "structure_from_learned_potential": {"lattice_angstrom": [[11.555, 0.0, 0.0], [0.0, 11.555, 0.0], [0.0, 0.0, 11.555]], "sites_fractional": [["Sc", 0.8858, 0.5072, 0.6486], ["O", 0.6335, 0.9881, 0.7434], ["O", 0.5924, 0.4231, 0.6116], ["Sc", 0.5659, 0.9386, 0.8893], ["Ca", 0.1654, 0.4437, 0.4676], ["Sc", 0.4095, 0.3989, 0.0466], ["O", 0.6436, 0.6163, 0.7809], ["Sc", 0.7932, 0.6565, 0.884], ["Ca", 0.261, 0.0023, 0.8913], ["O", 0.3683, 0.8123, 0.4047], ["Ca", 0.5405, 0.1422, 0.0947], ["O", 0.52, 0.0193, 0.2549], ["Sc", 0.1942, 0.4472, 0.9012], ["Ca", 0.0333, 0.2758, 0.6631], ["Ca", 0.5507, 0.6619, 0.9573], ["Ca", 0.6807, 0.4106, 0.1453], ["Sc", 0.2203, 0.2197, 0.145], ["Sc", 0.5623, 0.8097, 0.4319], ["Ca", 0.3241, 0.9496, 0.2797], ["O", 0.9947, 0.2091, 0.44], ["O", 0.401, 0.5751, 0.0349], ["O", 0.4918, 0.4498, 0.2072], ["O", 0.0421, 0.5161, 0.3227], ["Sc", 0.5808, 0.8733, 0.1721], ["O", 0.0449, 0.4631, 0.6217], ["O", 0.9085, 0.7603, 0.3274], ["Ca", 0.6455, 0.5278, 0.4547], ["O", 0.8154, 0.4158, 0.5049], ["O", 0.8913, 0.1388, 0.6619], ["O", 0.3864, 0.2417, 0.1569], ["O", 0.3079, 0.9478, 0.7064], ["O", 0.93, 0.6002, 0.8005], ["O", 0.4828, 0.2445, 0.4171], ["O", 0.6869, 0.16, 0.5226], ["Sc", 0.6129, 0.139, 0.3503], ["O", 0.7428, 0.521, 0.9823], ["Sc", 0.155, 0.4908, 0.1873], ["O", 0.0701, 0.33, 0.8663], ["O", 0.6177, 0.2311, 0.7513], ["Ca", 0.2552, 0.7276, 0.0954], ["O", 0.146, 0.1118, 0.0205], ["Sc", 0.0906, 0.6391, 0.6629], ["O", 0.7922, 0.0822, 0.3317], ["Sc", 0.4623, 0.6266, 0.2048], ["Sc", 0.3574, 0.9047, 0.5481], ["Sc", 0.8262, 0.905, 0.9854], ["O", 0.2116, 0.3171, 0.3031], ["Sc", 0.8509, 0.9261, 0.2995], ["O", 0.7088, 0.8148, 0.873], ["Ca", 0.7775, 0.1336, 0.8163], ["O", 0.1964, 0.6464, 0.5218], ["O", 0.8167, 0.3766, 0.7457], ["Ca", 0.0573, 0.7152, 0.9131], ["O", 0.3526, 0.3612, 0.8691], ["O", 0.759, 0.5197, 0.2949], ["Sc", 0.4656, 0.2283, 0.846], ["O", 0.5537, 0.3185, 0.9798], ["O", 0.6152, 0.6976, 0.1347], ["O", 0.5177, 0.9621, 0.5189], ["O", 0.1011, 0.7954, 0.7317], ["O", 0.1685, 0.866, 0.9894], ["O", 0.4502, 0.0737, 0.9258], ["Ca", 0.9976, 0.956, 0.6995], ["O", 0.9156, 0.9695, 0.1414], ["O", 0.1981, 0.589, 0.8008], ["O", 0.2476, 0.0329, 0.4846], ["Sc", 0.7183, 0.3119, 0.6124], ["O", 0.4116, 0.1702, 0.6841], ["Ca", 0.6441, 0.4254, 0.8269], ["Sc", 0.028, 0.1579, 0.9053], ["Sc", 0.5637, 0.0906, 0.6297], ["Sc", 0.8619, 0.1089, 0.4938], ["O", 0.8752, 0.2134, 0.9675], ["O", 0.421, 0.8119, 0.1561], ["Ca", 0.3037, 0.7526, 0.7607], ["Sc", 0.0952, 0.9599, 0.1239], ["O", 0.8838, 0.7459, 0.0108], ["Ca", 0.8028, 0.6681, 0.1832], ["O", 0.1588, 0.8437, 0.2271], ["Ca", 0.8457, 0.1753, 0.1617], ["O", 0.6909, 0.848, 0.3142], ["O", 0.474, 0.8008, 0.8452], ["O", 0.2089, 0.2599, 0.5564], ["Ca", 0.4184, 0.3425, 0.5854], ["Sc", 0.3978, 0.3465, 0.3141], ["O", 0.5188, 0.6499, 0.3718], ["Ca", 0.9126, 0.4061, 0.9638], ["O", 0.3639, 0.4649, 0.4497], ["O", 0.2728, 0.6013, 0.2574], ["Sc", 0.5917, 0.7573, 0.7055], ["O", 0.661, 0.2309, 0.2152], ["O", 0.9342, 0.6637, 0.5697], ["O", 0.1692, 0.0842, 0.2467], ["O", 0.1112, 0.5706, 0.0409], ["Sc", 0.8946, 0.4254, 0.334], ["O", 0.1253, 0.1053, 0.7603], ["O", 0.6595, 0.9704, 0.0417], ["O", 0.438, 0.7349, 0.6069], ["Sc", 0.1568, 0.1716, 0.403], ["Sc", 0.2546, 0.1124, 0.6433], ["Ca", 0.099, 0.7107, 0.3557], ["O", 0.8955, 0.3613, 0.1743], ["O", 0.897, 0.9355, 0.4916], ["O", 0.6778, 0.739, 0.5462], ["Sc", 0.3601, 0.6423, 0.4607], ["O", 0.2277, 0.3794, 0.0695], ["O", 0.9211, 0.996, 0.8771], ["Sc", 0.8414, 0.7698, 0.4875]]}, "structure_after_r2scan": {"lattice_angstrom": [[11.409, -0.172, 0.341], [-0.172, 11.634, -0.11], [0.341, -0.11, 11.579]], "sites_fractional": [["Sc", 0.8775, 0.5125, 0.6363], ["O", 0.6184, 0.9679, 0.7519], ["O", 0.5825, 0.4136, 0.6233], ["Sc", 0.543, 0.9336, 0.9167], ["Ca", 0.1658, 0.4475, 0.4585], ["Sc", 0.4023, 0.3988, 0.049], ["O", 0.6413, 0.6294, 0.7839], ["Sc", 0.7859, 0.6607, 0.8858], ["Ca", 0.2566, 0.9923, 0.8852], ["O", 0.4034, 0.8224, 0.3805], ["Ca", 0.5396, 0.148, 0.0985], ["O", 0.5174, 0.032, 0.2581], ["Sc", 0.1926, 0.443, 0.8967], ["Ca", 0.0304, 0.275, 0.6589], ["Ca", 0.5382, 0.6828, 0.9644], ["Ca", 0.6797, 0.3981, 0.124], ["Sc", 0.2078, 0.2177, 0.1498], ["Sc", 0.5771, 0.8032, 0.4376], ["Ca", 0.3217, 0.9681, 0.2876], ["O", 0.9932, 0.2143, 0.4591], ["O", 0.4005, 0.5741, 0.0517], ["O", 0.4984, 0.4393, 0.2094], ["O", 0.0406, 0.5187, 0.3218], ["Sc", 0.5805, 0.8897, 0.1744], ["O", 0.038, 0.4627, 0.6137], ["O", 0.9105, 0.7596, 0.3273], ["Ca", 0.6169, 0.4699, 0.4282], ["O", 0.8041, 0.4159, 0.5009], ["O", 0.8845, 0.1333, 0.6733], ["O", 0.3773, 0.2418, 0.1553], ["O", 0.3128, 0.9492, 0.6938], ["O", 0.9253, 0.6015, 0.7931], ["O", 0.5009, 0.2649, 0.4139], ["O", 0.686, 0.16, 0.5299], ["Sc", 0.6191, 0.1382, 0.357], ["O", 0.7367, 0.5209, 0.9753], ["Sc", 0.0873, 0.4534, 0.1611], ["O", 0.0765, 0.3232, 0.8491], ["O", 0.6215, 0.2193, 0.7601], ["Ca", 0.2838, 0.7446, 0.1036], ["O", 0.1396, 0.1072, 0.0215], ["Sc", 0.0862, 0.638, 0.6684], ["O", 0.7984, 0.0834, 0.3382], ["Sc", 0.4721, 0.6075, 0.2174], ["Sc", 0.3704, 0.9068, 0.5339], ["Sc", 0.8226, 0.9048, 0.9938], ["O", 0.2106, 0.3072, 0.3132], ["Sc", 0.8574, 0.9269, 0.3051], ["O", 0.6964, 0.8173, 0.896], ["Ca", 0.7685, 0.1232, 0.8339], ["O", 0.2036, 0.654, 0.5268], ["O", 0.8098, 0.3869, 0.7428], ["Ca", 0.057, 0.7058, 0.9207], ["O", 0.3609, 0.3713, 0.8712], ["O", 0.7669, 0.4948, 0.2732], ["Sc", 0.4637, 0.2286, 0.8491], ["O", 0.5511, 0.3189, 0.9823], ["O", 0.602, 0.7087, 0.1441], ["O", 0.5297, 0.975, 0.5097], ["O", 0.0984, 0.7944, 0.7411], ["O", 0.1705, 0.8543, 0.9955], ["O", 0.4425, 0.0786, 0.9279], ["Ca", 0.9967, 0.9529, 0.7049], ["O", 0.9191, 0.9664, 0.1432], ["O", 0.196, 0.5858, 0.8002], ["O", 0.2552, 0.032, 0.4763], ["Sc", 0.7112, 0.3082, 0.6225], ["O", 0.4112, 0.1739, 0.687], ["Ca", 0.6251, 0.4415, 0.8243], ["Sc", 0.0272, 0.1578, 0.9058], ["Sc", 0.5634, 0.0804, 0.6439], ["Sc", 0.8596, 0.1059, 0.5043], ["O", 0.8732, 0.2252, 0.9681], ["O", 0.4461, 0.8644, 0.0737], ["Ca", 0.3037, 0.7506, 0.7413], ["Sc", 0.0991, 0.9541, 0.1267], ["O", 0.8774, 0.7452, 0.0145], ["Ca", 0.7882, 0.6726, 0.194], ["O", 0.1704, 0.8462, 0.2315], ["Ca", 0.8549, 0.1679, 0.1605], ["O", 0.6962, 0.8529, 0.3055], ["O", 0.4584, 0.799, 0.8398], ["O", 0.2132, 0.256, 0.5579], ["Ca", 0.4047, 0.3439, 0.59], ["Sc", 0.3942, 0.338, 0.3148], ["O", 0.5418, 0.6378, 0.3802], ["Ca", 0.9094, 0.4186, 0.9123], ["O", 0.3685, 0.4648, 0.4466], ["O", 0.3039, 0.6324, 0.2808], ["Sc", 0.5949, 0.7785, 0.7136], ["O", 0.6742, 0.2296, 0.215], ["O", 0.9451, 0.6658, 0.5649], ["O", 0.1615, 0.0813, 0.2505], ["O", 0.0626, 0.5292, 0.0146], ["Sc", 0.8941, 0.4174, 0.3415], ["O", 0.125, 0.0968, 0.7602], ["O", 0.6664, 0.9907, 0.0462], ["O", 0.4467, 0.7522, 0.5906], ["Sc", 0.1531, 0.1694, 0.41], ["Sc", 0.2576, 0.1077, 0.6401], ["Ca", 0.1057, 0.7072, 0.3568], ["O", 0.9658, 0.3323, 0.1963], ["O", 0.9097, 0.9398, 0.4911], ["O", 0.6916, 0.7697, 0.5588], ["Sc", 0.3654, 0.6459, 0.4477], ["O", 0.2191, 0.3762, 0.0696], ["O", 0.9177, 0.9992, 0.8826], ["Sc", 0.8543, 0.774, 0.4929]]}, "run_times": ["r²SCAN and HSE06 on the channel's crystal in our DFT code (4 atoms): 11 s on 16 vCPUs (Intel Xeon).", "melt and quench of the insulator on the channel with PET-MAD, 10 runs (292 atoms): 1,396 to 2,724 s each on 16 vCPUs (AMD EPYC).", "r²SCAN relaxation of the stack in our DFT code, 10 runs (382 atoms): 433 to 1,124 s each on 16 vCPUs (Intel Xeon).", "melt, quench and vibrations of the glass with PET-MAD, on its energy's gradient, 6 runs (108 atoms): 2,335 to 2,747 s each on 4 vCPUs (Intel Xeon).", "r²SCAN relaxation of the glass in our DFT code, 6 runs (108 atoms): 137 to 503 s each on 16 vCPUs (AMD EPYC, Intel Xeon).", "levels of the glass in our DFT code, once with HSE06 and twice with dielectric-dependent PBE0, 6 runs (108 atoms): 348 to 653 s each on 16 vCPUs (AMD EPYC, Intel Xeon)."]}